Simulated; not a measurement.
{"formula": "CaPt2Zn", "space_group": "R-3m", "property": "electric field gradients and quadrupole couplings", "method": {"name": "r²SCAN", "program": "dft", "known_error": "These runs use's own PAW data, which differ from the ground state's."}, "notes": ["The gradients are for atoms at rest. Vzz is the tensor's principal value of largest size. A coupling is the size of eQVzz/h, for the isotope's tabulated quadrupole moment Q (Stone, IAEA, INDC(NDS)-0833, 2021). A site's number counts its element's sites in the structure's order.", "Spin–orbit coupling is left out, which can move the gradients at and beside Pt. In our tests it moved some heavy elements' by next to nothing, and Bi's in Bi₂Se₃ by over half.", "We haven't compared a gradient at Pt with measurement, so the known error doesn't cover it."], "caution": "Some of these results are doubtful; see the notes after them.", "values": {"sites": {"Ca1": {"Vzz_1e21_V_per_m2": 1.64, "asymmetry": 0.0, "isotope": "43Ca", "quadrupole_coupling_size_MHz": 1.62, "highest_NQR_line_MHz": 0.346}, "Ca2": {"Vzz_1e21_V_per_m2": 0.01}, "Pt": {"Vzz_1e21_V_per_m2": -30.6, "asymmetry": 0.37, "Vzz_axis": "at right angles to c"}, "Zn1": {"Vzz_1e21_V_per_m2": -7.41, "asymmetry": 0.0, "isotope": "67Zn", "quadrupole_coupling_size_MHz": 21.9, "highest_NQR_line_MHz": 6.56}, "Zn2": {"Vzz_1e21_V_per_m2": -8.01, "asymmetry": 0.0, "isotope": "67Zn", "quadrupole_coupling_size_MHz": 23.6, "highest_NQR_line_MHz": 7.09}}}, "structure": {"cell": {"a": 5.546, "c": 24.24}, "sites": [["Ca", "3a", 0, 0, 0], ["Ca", "6c", 0, 0, 0.1392], ["Pt", "18h", 0.1649, 0.8351, 0.2507], ["Zn", "3b", 0, 0, 0.5], ["Zn", "6c", 0, 0, 0.3338]], "relaxed_in": "r²SCAN", "starting_structure": "a guess, made by putting other elements into another crystal's structure, and relaxing or resizing it with learned potentials"}, "ground_state": {"method": "r²SCAN", "program": "dft", "energy_above_hull_meV_per_atom": 0, "magnetic_order": "none"}, "notes_on_the_results": {"notes": ["By Löwdin's projections in the DFT code, Pt's d orbitals hold 9.19 electrons, and dxy + dx²−y² − (dxz + dyz)/2 − dz² is +0.13, with z along the axis of Vzz. These counts move charge from anions to cations, so they compare only between sites with like neighbours, and to about 0.03 electron. A positive imbalance makes Vzz more positive, but uneven p orbitals, which aren't counted, often outweigh it.", "The gradient at Pt is what is left of large parts that cancel.", "At Ca1, Ca2, Zn1 and Zn2, a coarser mesh of k-points may change the gradient by up to a quarter, or by 0.04 × 10²¹ V/m² where it is small.", "At Ca2 the asymmetry comes out as 0.00, and 43Ca's coupling and highest NQR line as 0.0089 and 0.0019 MHz. Only Vzz is given as a value, and it shows only that the gradient is near zero, since in a metal so small a one may be mostly the k-mesh's noise."]}, "run_times": {"this_property": ["r²SCAN single point with electric field gradients (12 atoms, 1,323 k-points): 92 s on 4 vCPUs (Intel Xeon).", "r²SCAN single point with electric field gradients on a coarser k-mesh as a check (12 atoms, 450 k-points): 25 s on 4 vCPUs (Intel Xeon).", "r²SCAN single point (12 atoms, 450 k-points): 34 s on 4 vCPUs (AMD EPYC).", "Together these used 10 vCPU-minutes."]}}